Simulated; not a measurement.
{"formula": "GdB4", "space_group": "P4/mbm", "property": "electric field gradients and quadrupole couplings", "method": {"name": "r²SCAN", "program": "dft", "known_error": "In our tests on 74 crystals, none a known magnet or with a U, 83 quadrupole couplings lay typically 10% from the measured ones, but small ones can be far off, and in four salts with nearly degenerate d orbitals Fe's Mössbauer splittings were mostly 1.6 to 3 times too large."}, "notes": ["The gradients are for atoms at rest. Vzz is the tensor's principal value of largest size. A coupling is the size of eQVzz/h, for the isotope's tabulated quadrupole moment Q (Stone, IAEA, INDC(NDS)-0833, 2021). A site's number counts its element's sites in the structure's order.", "Spin–orbit coupling is left out, which can move the gradients at and beside Gd. In our tests it moved some heavy elements' by next to nothing, and Bi's in Bi₂Se₃ by over half.", "The gradient at Gd is less sure than the known error says: in our tests on three metals, Gd's was 0.4 to 1.6 times the measured one.", "The gradients are those of the magnetic state, whose order, uneven filling of the orbitals or slight distortion can give a site a gradient or an asymmetry that the structure's symmetry forbids. Where it makes a site's atoms differ, the largest is given. An NQR line leaves out the hyperfine field of that order, which would split it.", "The remaining notes are on the crystal's structure and ground state.", "r²SCAN can choose the wrong magnetic order in a metal."], "caution": "Some of these results are doubtful; see the notes after them.", "values": {"sites": {"Gd": {"Vzz_1e21_V_per_m2": -4.89, "asymmetry": 0.94, "isotope": "155Gd", "quadrupole_coupling_size_MHz": 150, "highest_NQR_line_MHz": 85.3}, "B1": {"Vzz_1e21_V_per_m2": -0.92, "asymmetry": 0.01, "Vzz_axis": "along c (towards a neighbouring B)", "isotope": "11B", "quadrupole_coupling_size_MHz": 0.904, "highest_NQR_line_MHz": 0.452}, "B2": {"Vzz_1e21_V_per_m2": 1.34, "asymmetry": 0.02, "Vzz_axis": "along c", "isotope": "11B", "quadrupole_coupling_size_MHz": 1.32, "highest_NQR_line_MHz": 0.659}, "B3": {"Vzz_1e21_V_per_m2": -0.92, "asymmetry": 0.52, "Vzz_axis": "at right angles to c (towards a neighbouring B)", "isotope": "11B", "quadrupole_coupling_size_MHz": 0.907, "highest_NQR_line_MHz": 0.473}}}, "structure": {"cell": {"a": 7.136, "c": 4.044}, "sites": [["Gd", "4g", 0.1829, 0.6829, 0], ["B", "4e", 0, 0, 0.2035], ["B", "4h", 0.4125, 0.9125, 0.5], ["B", "8j", 0.0385, 0.1753, 0.5]], "relaxed_in": "r²SCAN", "starting_structure": "a calculated one from the Materials Project"}, "ground_state": {"method": "r²SCAN", "program": "dft", "energy_above_hull_meV_per_atom": 0, "magnetic_order": "antiferromagnetic"}, "notes_on_the_results": {"notes": ["By Löwdin's projections, B1's p orbital along the axis of Vzz holds 0.90 electrons, and the two across it 0.80 each on average; B2's p orbital along the axis of Vzz holds 0.80 electrons, and the two across it 0.90 each on average; B3's p orbital along the axis of Vzz holds 0.89 electrons, and the two across it 0.79 each on average. These counts move charge from anions to cations, so they compare only between sites with like neighbours, and to about 0.03 electron. In our tests an imbalance of under 0.2 electron followed the gradient poorly.", "At Gd, a coarser mesh of k-points may change the gradient by up to a quarter, or by 0.04 × 10²¹ V/m² where it is small.", "Where the asymmetry is near 1, Vzz's sign and axis say little."]}, "run_times": {"this_property": ["r²SCAN single point with electric field gradients, 2 runs (20 atoms, spin-polarised): 51 s (400 k-points) and 90 s (980 k-points) on 16 vCPUs (AMD EPYC).", "r²SCAN single point (20 atoms, 400 k-points, spin-polarised): 60 s on 16 vCPUs (AMD EPYC).", "Together these used 54 vCPU-minutes."]}}